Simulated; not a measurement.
{"formula": "MnGa2S4", "space_group": "C2/c", "property": "effective masses", "method": {"name": "r²SCAN without spin–orbit coupling or phonons, as the bare bands' conductivity masses, averaged over each edge's carriers at 300 K", "program": "The DFT code and BoltzTraP2 26.3.1", "known_error": "We have no test on magnets or on bands as narrow as its holes', whose masses depend strongly on the functional, and whose real carriers often hop as small polarons."}, "notes": ["A carrier's mass is the harmonic mean over directions.", "The distance to the next band is the least at one k-point, among the states within 0.1 eV of the edge.", "The moments are held in their order, which a real crystal may have lost at 300 K. Another order, even of nearly the same energy, can halve or double a heavy mass.", "Values are capped at 50 mₑ. A heavier mass is only rough, and the interpolation's noise can make it far too light.", "The remaining notes are on the crystal's structure and ground state.", "A real form can lie above another if it is made at high pressure or temperature. DFT can also misrank two forms, as r²SCAN puts rutile above anatase, and hcp Co above bcc.", "r²SCAN can choose the wrong magnetic order, or give one to a crystal that really has none."], "caution": "The crystal's structure or ground state is in some doubt; see the notes after the results.", "structure": {"cell": {"a": 12.857, "b": 22.582, "c": 6.398, "beta": 108.42}, "sites": [["Mn", "4e", 0, 0.0442, 0.25], ["Mn", "4e", 0, 0.2184, 0.25], ["Mn", "4e", 0, 0.8703, 0.25], ["Ga", "8f", 0.186, 0.2992, 0.8545], ["Ga", "8f", 0.2101, 0.3744, 0.3834], ["Ga", "8f", 0.2145, 0.4596, 0.8849], ["S", "8f", 0.106, 0.0441, 0.9803], ["S", "8f", 0.1077, 0.1325, 0.4813], ["S", "8f", 0.117, 0.3014, 0.4882], ["S", "8f", 0.1293, 0.3819, 1.0024], ["S", "8f", 0.1278, 0.2165, 0.9965], ["S", "8f", 0.138, 0.4592, 0.5021]], "relaxed_in": "r²SCAN", "starting_structure": "a measured one from the Crystallography Open Database"}, "values": {"electron_mass_mₑ": 0.45, "electron_masses_by_direction_mₑ": {"at 29° from the normal to the ab plane": 0.34, "at 7° from [10−1]": 0.43, "along b": 0.7}, "electron_density_of_states_mass_mₑ": 0.41, "effective_density_of_conduction_states_at_300_K_per_cm3": 6.5e+18, "distance_to_the_next_conduction_band_of_its_spin_eV": 0.0, "hole_mass_mₑ": 14, "hole_masses_by_direction_mₑ": {"along c": 5.0, "normal to the bc plane": "over 50", "along b": "over 50"}, "hole_density_of_states_mass_mₑ": 8.3, "effective_density_of_valence_states_at_300_K_per_cm3": 6e+20, "distance_to_the_next_valence_band_of_its_spin_eV": 0.0}, "ground_state": {"method": "r²SCAN", "program": "dft", "energy_above_hull_meV_per_atom": 14, "magnetic_order": "antiferromagnetic"}, "notes_on_the_results": {"notes": ["Holes: 4.98 mₑ along c, 100 normal to the bc plane and 340 along b, with a harmonic mean of 14.1. Their density-of-states mass, with all bands and valleys, is 8.30 mₑ. At the edge's own wavevector, the next band of its spin lies 0.01 eV lower. Among the states within 0.1 eV of the edge, that vertical distance falls to zero.", "The magnetic cell is twice as large as the crystal's primitive cell. That folds the bands, so the next band can be the same one, brought from another wavevector.", "The remaining notes are on the crystal's structure and ground state.", "The crystal lies 14 meV per atom above another structure of this formula, one from the Materials Project in space group I-4.", "Without a U, the gap in r²SCAN of a compound with moments on an open d shell can be several times too narrow."]}, "run_times": {"this_property": ["r²SCAN single point with band energies, 8 runs (84 atoms, 24 k-points, spin-polarised): from 4.1 min (bands at 19 k-points) to 14 min (bands at 160 k-points) on 16 vCPUs (AMD EPYC), summing to 94 min.", "BoltzTraP2, band interpolation and Boltzmann transport (84 atoms, 28 bands, 369 irreducible k-points): 9 s on 4 vCPUs (Intel Xeon).", "Together these used 25 vCPU-hours."]}}